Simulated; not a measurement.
{"formula": "KAgTiTe3", "space_group": "P2_1/m", "property": "relaxed structure and formation energy", "method": {"name": "r²SCAN+rVV10", "program": "dft"}, "notes": ["A learned potential took the relaxation's first steps, and DFT finished it. No distortion of lower symmetry was looked for, except any that an order of spins or orbitals brings, so the crystal may be unstable against one.", "The values with spin–orbit coupling rest on a further run, with no atom moved. All the others leave it out. The states at the Fermi level that it has with the coupling are averaged over about 0.1 eV.", "The hull is built from a list of measured and predicted phases of these elements, in the same method. Most of those were relaxed by a learned potential and then loosely by DFT, which in a few left the potential's cell as it was.", "In our tests the cohesive energies of 22 transition metals missed by 0.4 eV per atom on average, and a compound carries its elements' errors in proportion.", "A label such as Te1 counts that element's sites, in the structure's order.", "The formation energy is relative to bcc K, fcc Ag, ω-Ti (lower in r²SCAN+rVV10 than its usual form) and trigonal Te.", "Our list of phases has no other structure of this formula, so none was compared.", "r²SCAN+rVV10 puts Cu's and Ag's filled d levels too high, so such a compound's gap is typically 0.6 to 1.1 eV too narrow, and can close."], "caution": "Some of these results are doubtful; see the notes after them.", "structure": {"cell": {"a": 8.59, "b": 4.081, "c": 10.514, "beta": 110.42}, "sites": [["K", "2e", 0.2547, 0.25, 0.2872], ["Ag", "2e", 0.0685, 0.25, 0.6021], ["Ti", "2e", 0.6981, 0.25, 0.1669], ["Te", "2e", 0.0957, 0.25, 0.8695], ["Te", "2e", 0.5464, 0.25, 0.8778], ["Te", "2e", 0.7209, 0.25, 0.4314]], "relaxed_in": "r²SCAN+rVV10", "before_relaxation": {"source": "a calculated one, made by putting other elements into a structure from the Materials Project or the Crystallography Open Database and relaxing it with the learned potential PET-OMat", "space_group": "P2_1/m", "cell": {"a": 8.987, "b": 4.092, "c": 10.729, "beta": 112.45}, "sites": [["K", "2e", 0.2493, 0.25, 0.2761], ["Ag", "2e", 0.0717, 0.25, 0.6031], ["Ti", "2e", 0.6969, 0.25, 0.1711], ["Te", "2e", 0.1087, 0.25, 0.8696], ["Te", "2e", 0.5428, 0.25, 0.8791], ["Te", "2e", 0.728, 0.25, 0.4341]]}}, "values": {"formation_energy_eV_per_atom": -0.795, "energy_above_hull_meV_per_atom": 7, "cohesive_energy_eV_per_atom": 3.55, "band_gap_eV": 0.08, "gap_is_direct": false, "least_direct_gap_eV": 0.13, "density_g_per_cm3": 5.55, "volume_Å3_per_atom": 28.79, "magnetic_order": "none", "formation_energy_with_spin_orbit_eV_per_atom": -0.79, "band_gap_with_spin_orbit_eV": 0.0, "states_at_fermi_level_with_spin_orbit_per_eV_per_atom": 0.05, "dimensions_of_bonding": 3, "is_polar": false, "nearest_neighbours_Å": {"Ti–Te": 2.72, "Ag–Te": 2.74, "K–Te": 3.49}, "neighbours": {"K": "8 Te at 3.49 to 4.12 Å, 2 Ag at 3.93 Å and 2 K at 4.08 Å", "Ag": "4 Te (1 at 2.74, 2 at 2.83 and 1 at 2.90 Å), 2 Ag at 2.90 Å and 2 Ti at 3.27 Å [AgTe₄ tetrahedron, angles 92 to 119°]", "Ti": "6 Te at 2.72 to 2.86 Å and 2 Ag at 3.27 Å [TiTe₆ octahedron, angles 78 to 108°]", "Te1": "1 Ag at 2.74 Å, 2 Ti at 2.81 Å and 3 K (2 at 3.53 and 1 at 4.12 Å)", "Te2": "3 Ti (2 at 2.85 and 1 at 2.86 Å) and 2 K at 3.49 Å", "Te3": "1 Ti at 2.72 Å, 3 Ag (2 at 2.83 and 1 at 2.90 Å) and 3 K (2 at 3.54 and 1 at 3.75 Å)"}, "lowest_mixture_of_other_formulas": [{"formula": "K2Ag2TiTe4", "space_group": "P4_2/mcm", "share_of_atoms": 0.75, "formation_energy_eV_per_atom": -0.793, "structure_is_by_analogy": true}, {"formula": "TiTe2", "space_group": "P-3m1", "share_of_atoms": 0.25, "formation_energy_eV_per_atom": -0.83, "structure_is_from": "the Materials Project"}], "energy_above_that_mixture_meV_per_atom": 7}, "notes_on_the_results": {"notes": ["With a gap as narrow as this crystal's, r²SCAN+rVV10 can put the wrong valley lowest, as it does in Ge.", "Through its 4 Te, Ag shares edges with 2 Ag and 2 Ti, and corners with 2 Ag (Ag–Te–Ag 92°) and 1 Ti. Through its 6 Te, Ti shares edges with 2 Ag and 4 Ti, and a corner with 1 Ag. That count leaves out K.", "No lower state came from starting with parallel spins.", "The band gap is indirect, from Γ to the zone-boundary point k = (0, 0, 0.5). The least direct gap lies at a point near k = (0.03, 0, −0.14). Here k is in the reciprocal axes of the conventional cell.", "With spin–orbit coupling it has no gap, as the valence and conduction bands touch."], "on_the_method": {"known_error": "On compounds with a large volume per atom in our tests, it missed measured formation enthalpies by 0.06 eV per atom and volumes by 1.7% on average. Its competing phases and elements may have used any of our builds. Put on one zero, their energies agreed within 0.13 meV per atom in nine of ten, but about one magnetic run in fifty ended in another state."}}, "run_times": {"relaxation_and_ground_state": ["The learned potential PET-MAD, first guess at the structure, which DFT may not use (12 atoms): 12 s on 4 vCPUs (AMD EPYC).", "r²SCAN+rVV10 single point, 2 runs (12 atoms): 17 s (84 k-points) and 18 s (30 k-points, spin-polarised) on 4 vCPUs.", "r²SCAN+rVV10 single point, 5 runs (12 atoms): from 7 s (120 k-points, light settings) to 38 s (120 k-points, spin-polarised, light settings) on 16 vCPUs, summing to 79 s.", "r²SCAN+rVV10 relaxation (12 atoms, 60 k-points, 6 steps): 20 s on 16 vCPUs (Intel Xeon).", "r²SCAN+rVV10 single point with band energies, 3 runs (12 atoms, 140 k-points): from 10 s (bands at 40 k-points) to 17 s (bands at 195 k-points) on 16 vCPUs, summing to 42 s.", "r²SCAN+rVV10+SOC single point with band energies (12 atoms, 84 k-points, bands at 13 k-points): 20 s on 16 vCPUs (AMD EPYC).", "r²SCAN+rVV10+SOC single point with density of states (12 atoms, 70 k-points, 560-point k-mesh for the density of states): 5.2 min on 16 vCPUs (AMD EPYC).", "Together these used 2.1 vCPU-hours."]}}